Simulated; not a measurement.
{"formula": "C10H18Cl2O2", "space_group": "P2_1", "property": "Bader charges", "method": {"name": "r²SCAN+rVV10, with Bader's analysis of the density", "program": "our DFT code", "known_error": "In our tests on over 100 crystals, our DFT code's and VASP's mean charges of an element differed by 0.01 e in the median, and by about 0.3 e at most, in perchlorates, where our DFT code's match a calculation with all the electrons."}, "notes": ["Sites are numbered by element in the order of the structure's list, and are given only where an element's atoms differ by 0.05 e or more.", "A Bader charge is not an oxidation state: in a salt it's usually smaller, and in an alloy it also counts how the atoms share the space.", "Our own script averages the atoms' charges, and gives any maximum of the density on a bond between two like atoms of a non-metal or metalloid to those atoms.", "The remaining notes are on the crystal's structure and ground state.", "In a crystal of molecules, the gap in r²SCAN+rVV10 was typically 35 to 45% narrower than by G₀W₀ in our tests."], "structure": {"cell": {"a": 7.584, "b": 7.839, "c": 9.222, "beta": 93.8}, "sites": [["C", "2a", 0.0249, 0, 0.2263], ["C", "2a", 0.0819, 0.9115, 0.3678], ["C", "2a", 0.0983, 0.306, 0.3044], ["C", "2a", 0.1324, 0.1622, 0.1979], ["C", "2a", 0.1725, 0.5398, 0.7793], ["C", "2a", 0.1907, 0.4714, 0.2679], ["C", "2a", 0.3311, 0.1312, 0.1957], ["C", "2a", 0.3912, 0.4429, 0.2553], ["C", "2a", 0.424, 0.2947, 0.1543], ["C", "2a", 0.4782, 0.6073, 0.2109], ["H", "2a", 0.0036, 0.3015, 0.6178], ["H", "2a", -0.0077, 0.4241, 0.9787], ["H", "2a", 0.0968, 0.659, 0.1366], ["H", "2a", 0.0423, 0.8348, 0.6942], ["H", "2a", 0.0859, 0.2036, 0.0882], ["H", "2a", 0.072, 0.9961, 0.4609], ["H", "2a", 0.1451, 0.2674, 0.4141], ["H", "2a", 0.1739, 0.5654, 0.3538], ["H", "2a", 0.2183, 0.8677, 0.368], ["H", "2a", 0.2075, 0.6139, 0.6851], ["H", "2a", 0.2115, 0.6119, 0.8776], ["H", "2a", 0.2471, 0.4208, 0.7804], ["H", "2a", 0.3567, 0.031, 0.1175], ["H", "2a", 0.3732, 0.3354, 0.0454], ["H", "2a", 0.3857, 0.0891, 0.3026], ["H", "2a", 0.4216, 0.6469, 0.1044], ["H", "2a", 0.4615, 0.7081, 0.2902], ["H", "2a", 0.434, 0.7757, 0.8491], ["O", "2a", 0.0581, 0.878, 0.1134], ["O", "2a", 0.1143, 0.5346, 0.133], ["Cl", "2a", 0.2884, 0.0839, 0.805], ["Cl", "2a", 0.4829, 0.3922, 0.4392]], "relaxed_in": "r²SCAN+rVV10", "starting_structure": "a measured one from the Crystallography Open Database"}, "values": {"mean_charges_e": {"C": 0.13, "H": 0.09, "O": -1.19, "Cl": -0.3}, "charges_of_unlike_sites_e": {"C1": 0.52, "C2": -0.02, "C3": 0.01, "C4": 0.04, "C5": -0.04, "C6": 0.54, "C7": 0.01, "C8": 0.13, "C9": 0.02, "C10": 0.11, "H1": 0.01, "H2": 0.62, "H3": 0.64, "H4": 0.03, "H5": 0.0, "H6": 0.02, "H7": 0.02, "H8": 0.03, "H9": 0.01, "H10": 0.02, "H11": 0.01, "H12": 0.03, "H13": 0.02, "H14": 0.03, "H15": 0.01, "H16": 0.08, "H17": 0.08, "H18": 0.03}, "mean_basin_volumes_Å3": {"C": 7.5, "H": 6.0, "O": 14.7, "Cl": 29.8}}, "ground_state": {"method": "r²SCAN+rVV10", "program": "our DFT code", "energy_above_hull_meV_per_atom": 111, "magnetic_order": "none"}, "notes_on_the_results": {"notes": ["The remaining notes are on the crystal's structure and ground state.", "Its volume ends 8% smaller than in the measured structure from which it began. The calculation leaves out thermal and zero-point expansion."]}, "run_times": {"this_property": ["Our DFT code, r²SCAN+rVV10 single point with Bader charges (64 atoms, 72 k-points): 46 s on 16 vCPUs (Intel Xeon)."]}}